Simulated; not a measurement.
{"formula": "Li6Au5Cd", "space_group": "Immm", "property": "plasma frequency and Fermi velocity", "method": {"name": "r²SCAN", "program": "The DFT code and BoltzTraP2 26.3.1", "known_error": "In our tests on 28 metals, its plasma frequencies missed the measured ones by 13% in the median and were mostly too high, most of all in the magnets Fe and FeSn, at 1.7 and 2.6 times the measured."}, "notes": ["BoltzTraP2 interpolated the bands from 1331 irreducible k-points. The sums over the Fermi surface are at 300 K, without spin–orbit coupling. The plasma frequency is Drude's, unscreened. All electrons are taken to have one mean free path λ, which isn't calculated. Correlations that make electrons heavier are left out."], "values": {"plasma_frequency_eV": 6.93, "rms_fermi_velocity_1e5_m_per_s": 10.5, "resistivity_times_mean_free_path_1e-16_ohm_m2": 11.3, "lowest_plasma_frequency_eV": 6.32, "highest_plasma_frequency_eV": 7.36, "resistivity_times_mean_free_path_along_best_axis_1e-16_ohm_m2": 10.3, "resistivity_times_mean_free_path_along_worst_axis_1e-16_ohm_m2": 13.1}, "structure": {"cell": {"a": 4.364, "b": 6.365, "c": 13.068}, "sites": [["Li", "4g", 0, 0.2304, 0], ["Li", "8l", 0, 0.2602, 0.3277], ["Au", "2b", 0, 0.5, 0.5], ["Au", "4i", 0, 0, 0.1697], ["Au", "4j", 0.5, 0, 0.3407], ["Cd", "2c", 0.5, 0.5, 0]], "relaxed_in": "r²SCAN", "starting_structure": "a calculated one from the Alexandria database"}, "ground_state": {"method": "r²SCAN", "program": "dft", "energy_above_hull_meV_per_atom": 4, "magnetic_order": "none"}, "notes_on_the_results": {"notes": ["The plasma frequency is 7.36 eV along c, 7.08 along a and 6.32 along b, with a root mean square of 6.93. On their own k-mesh, these sums have 0.25 states per eV and atom at the Fermi level.", "The resistivity times λ is 10.3 × 10⁻¹⁶ Ω m² along c, 10.9 along a and 13.1 along b, with a harmonic mean of 11.3."]}, "run_times": {"this_property": ["r²SCAN single point with band energies, 8 runs (12 atoms, 243 k-points): from 10 s (bands at 77 k-points) to 31 s (bands at 665 k-points) on 16 vCPUs (Intel Xeon), summing to 2.6 min.", "BoltzTraP2, band interpolation and Boltzmann transport, 4 runs (12 atoms, 6 bands): from 11 s (454 irreducible k-points) to 20 s (1,331 irreducible k-points) on 4 vCPUs (AMD EPYC), summing to 62 s.", "Together these used 46 vCPU-minutes."]}}